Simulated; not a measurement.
{"formula": "La9Ru4In5", "space_group": "I4/mmm", "property": "optical response and colour of a metal", "method": {"name": "r²SCAN", "program": "dft", "known_error": "In our tests on 21 metals, its reflectance near 633 nm missed the measured one by 4 percentage points in the median, but by 19 to 28 in copper, TiN and AuAl₂, and in an earlier test by 38 in VN."}, "notes": ["The spectrum is that of independent particles, without local fields or spin–orbit coupling. The free electrons' damping isn't calculated, but taken as 0.1 eV. The transitions between bands are smeared by 0.1 eV, and their lifetimes, which would smooth peaks and dips, are left out.", "A reflectance is a flat surface's at normal incidence, and the colour is that of its mirror reflection in daylight. They and ε are means over polarisations. The film is free-standing and has that mean ε, and the sunlight is AM1.5G. The sphere is far smaller than the wavelength, and a value for a range is a mean over photon energy. The dip is the lowest clear local minimum from 390 to 750 nm, and its place is only rough.", "r²SCAN misplaces the f levels of La, so the transitions from or to them are unreliable.", "The lowest plasmon is taken as the first energy at which ε₁ rises through zero with an ε₂ under 2, or under 5 if that zero is sharp. The strongest peak of energy loss can lie far higher. Over 8 eV ε₁ often grazes zero, so the plasmon can be many eV wide, and another zero could have counted. Its energy hasn't been tested against measurement."], "values": {"unscreened_plasma_energy_of_free_electrons_eV": 2.28, "least_unscreened_plasma_energy_over_polarisations_eV": 2.08, "polarisation_of_plasmon_and_onset": "along c", "lowest_plasmon_eV": 12.69, "interband_onset_eV": null, "reflectance_percent": {"450 nm": 53, "550 nm": 51, "633 nm": 48, "650 nm": 48}, "permittivity_at_633_nm": {"ε1": 6.1, "ε2": 20}, "dip_in_reflectance": {"wavelength_nm": 630, "reflectance_percent": 48}, "interband_ε2": {"0.5 eV": 40, "0.75 eV": 38, "1 eV": 29, "1.25 eV": 24, "1.5 eV": 20, "2 eV": 20, "3 eV": 16, "5 eV": 6.4}, "colour_CIELAB": {"L*": 77, "a*": -2, "b*": -2, "C*": 3}, "sunlight_absorbed_by_an_opaque_piece_percent": 47, "daylight_through_a_10_nm_film_percent": 21, "width_of_hyperbolic_range_eV": 0.0, "absorption_of_a_small_sphere_in_water_um2_per_um3": {"400 to 700 nm": 13, "700 to 1350 nm": 5.8}, "mean_interband_ε2_from_800_to_2500_nm": 29}, "structure": {"cell": {"a": 10.884, "c": 8.368}, "sites": [["La", "2a", 0, 0, 0], ["La", "16n", 0, 0.2788, 0.3011], ["Ru", "8i", 0.3484, 0, 0], ["In", "2b", 0, 0, 0.5], ["In", "8h", 0.2196, 0.2196, 0]], "relaxed_in": "r²SCAN", "starting_structure": "a calculated one from the Open Quantum Materials Database"}, "ground_state": {"method": "r²SCAN", "program": "dft", "energy_above_hull_meV_per_atom": 0, "magnetic_order": "none"}, "notes_on_the_results": {"notes": ["The free electrons' plasma energy is 2.28 eV (2.1 across c and 2.6 along c). The plasmon is given for light polarised along c, where the crystal conducts best. That polarisation's ε₁ first rises through zero at 0.54 eV, but with an ε₂ of 41 that is too damped to count as a plasmon. The lowest zero that is sharp, or has little loss, is the plasmon at 12.69 eV.", "For light polarised along c, the ε₂ of the transitions between bands is already over 1 at 0.3 eV, the lowest energy that is looked at, so no onset is given. A clear window, in which it stays under 1 just above the plasmon, is looked for only where the plasmon lies under 5 eV.", "At 633 nm, by axis, ε is 6.1 + 15i across c and 6.2 + 30i along c. Depending on the polarisation, it reflects 44% across c and 57% along c, a contrast of 14 points by the unrounded values.", "The absorption of a small sphere of it in water has no strong, clear peak between 0.5 and 5 eV, but rises to 77 μm² per μm³ by 5 eV. The sphere's plasmon needs ε₁ near −3.5 and a small ε₂.", "From 2.21 eV to 2.93 eV, ε₁ is negative for one polarisation and positive for another, and that is the widest of several such stretches. But to count as hyperbolic it has to be larger in size than ε₂ in both, and no such range is 0.05 eV wide. Within that stretch it comes nearest at 2.52 eV, where ε is 2.7 + 18i across c and −4.2 + 26i along c."]}, "run_times": {"this_property": ["r²SCAN single point with independent-particle optics (18 atoms, 160 k-points, 263 empty bands): 56 min on 16 vCPUs (AMD EPYC)."]}}